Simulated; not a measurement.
{"formula": "ZrAgGaAl", "space_group": "Pmmm", "property": "relaxed structure and formation energy", "method": {"name": "r²SCAN", "program": "dft", "known_error": "On alloys and other crystals with few anions or none in our tests, it missed measured formation enthalpies by 0.05 eV per atom and volumes by 1.5% on average. Its competing phases and elements may have used any of our builds. Put on one zero, their energies agreed within 0.13 meV per atom in nine of ten, but about one magnetic run in fifty ended in another state."}, "notes": ["A learned potential took the relaxation's first steps, and DFT finished it. No distortion of lower symmetry was looked for, except any that an order of spins or orbitals brings, so the crystal may be unstable against one.", "The hull is built from a list of measured and predicted phases of these elements, in the same method. Most of those were relaxed by a learned potential and then loosely by DFT, which in a few left the potential's cell as it was.", "In our tests the cohesive energies of 22 transition metals missed by 0.4 eV per atom on average, and a compound carries its elements' errors in proportion.", "The states at the Fermi level are averaged over about 0.1 eV.", "Our list of phases has no other structure of this formula, so none was compared."], "values": {"formation_energy_eV_per_atom": -0.398, "energy_above_hull_meV_per_atom": 82, "cohesive_energy_eV_per_atom": 4.15, "band_gap_eV": 0.0, "states_at_fermi_level_per_eV_per_atom": 0.33, "unenhanced_sommerfeld_coefficient_mJ_per_K2_per_mol_of_atoms": 0.77, "density_g_per_cm3": 7.0, "volume_Å3_per_atom": 17.55, "magnetic_order": "none", "dimensions_of_bonding": 3, "is_polar": false, "nearest_neighbours_Å": {"Ag–Al": 2.87, "Zr–Ga": 2.87}, "neighbours": {"Zr": "4 Ga at 2.87 Å, 4 Al at 2.92 Å and 4 Ag at 2.97 Å [cuboctahedron]", "Ag": "4 Al at 2.87 Å, 4 Ga at 2.92 Å and 4 Zr at 2.97 Å [cuboctahedron]", "Ga": "4 Zr at 2.87 Å, 4 Ag at 2.92 Å and 4 Al at 2.97 Å [cuboctahedron]", "Al": "4 Ag at 2.87 Å, 4 Zr at 2.92 Å and 4 Ga at 2.97 Å [cuboctahedron]"}, "shortest_distances_of_other_pairs_Å": {"Zr–Zr": 3.98, "Ag–Ag": 3.98, "Ga–Ga": 3.98, "Al–Al": 3.98}, "lowest_mixture_of_other_formulas": [{"formula": "ZrGaAl", "space_group": "Pnma", "share_of_atoms": 0.75, "formation_energy_eV_per_atom": -0.64, "structure_is_by_analogy": true}, {"formula": "Ag", "share_of_atoms": 0.25}], "energy_above_that_mixture_meV_per_atom": 82}, "structure": {"cell": {"a": 3.983, "b": 4.128, "c": 4.27}, "sites": [["Zr", "1a", 0, 0, 0], ["Ag", "1g", 0, 0.5, 0.5], ["Ga", "1f", 0.5, 0.5, 0], ["Al", "1d", 0.5, 0, 0.5]], "relaxed_in": "r²SCAN", "before_relaxation": {"source": "a calculated one from the Alexandria database", "space_group": "Pmmm", "cell": {"a": 4.005, "b": 4.165, "c": 4.293}, "sites": [["Zr", "1a", 0, 0, 0], ["Ag", "1g", 0, 0.5, 0.5], ["Ga", "1f", 0.5, 0.5, 0], ["Al", "1d", 0.5, 0, 0.5]]}}, "notes_on_the_results": {"notes": ["The formation energy is relative to ω-Zr (lower in r²SCAN than its usual form), fcc Ag, α-Ga and fcc Al.", "No lower state came from starting with parallel or opposed spins."]}, "run_times": {"relaxation_and_ground_state": ["The learned potential PET-MAD, first guess at the structure, which DFT may not use (4 atoms): 9 s on 4 vCPUs (Intel Xeon).", "r²SCAN single point, 9 runs: from 6 s (4 atoms, 128 k-points, spin-polarised) to 13 s (8 atoms, 216 k-points, spin-polarised, light settings) on 4 vCPUs (AMD EPYC), summing to 89 s.", "r²SCAN relaxation (4 atoms, 560 k-points, 5 steps): 14 s on 4 vCPUs (AMD EPYC).", "r²SCAN relaxation (4 atoms, 2,904 k-points, 5 steps): 13 s on 16 vCPUs (AMD EPYC).", "r²SCAN single point with band energies (4 atoms, 640 k-points, bands at 498 k-points): 13 s on 4 vCPUs (AMD EPYC).", "Together these used 12 vCPU-minutes."]}}